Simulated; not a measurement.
{"formula": "Mn3AlTe6", "space_group": "Pm", "property": "magnetic ground state among collinear orders", "method": {"name": "r²SCAN+rVV10", "program": "dft", "known_error": "On metals of V to Ni other than oxides and halides in our tests, it told rightly whether a magnet has a net moment or is an antiferromagnet in 82 of 96, made strong magnets' net moments 14% too large on average, and gave moments to 13 of 22 that have no magnetic order. Its competing phases and elements may have used any of our builds. Put on one zero, their energies agreed within 0.13 meV per atom in nine of ten, but about one magnetic run in fifty ended in another state."}, "notes": ["The moments are spins alone, and a site's is that within a sphere whose radius is about 0.4 of its atom's shortest bond.", "A label such as Mn1 counts that element's sites, in the structure's order.", "The values with spin–orbit coupling rest on a further run, with no atom moved and the spins started along c. All the others leave it out.", "The polarisation is averaged over about 0.1 eV.", "r²SCAN+rVV10 can give a metal moments that are too large, or that the real one lacks, and can choose the wrong order."], "caution": "Some of these results are doubtful; see the notes after them.", "values": {"magnetic_order": "ferromagnetic", "kind_of_order_is_decided_in_this_method": true, "net_moment_μB_per_formula_unit": 12.0, "magnetisation_T": 0.5, "site_moments_μB": {"Mn1": 4.11, "Mn2": 4.15, "Mn3": 4.0, "Te1": -0.14, "Te2": -0.2, "Te4": -0.04, "Te5": -0.06, "Te6": -0.12}, "spin_polarisation_at_fermi_level_percent": 100, "whole_band_gap_of_the_insulating_spin_eV": 0.78, "with_spin_orbit": {"sizes_of_spin_moments_μB": {"Mn": {"from": 4.01, "to": 4.16}, "Te": {"from": 0.02, "to": 0.19}}, "net_spin_moment_μB_per_formula_unit": 12.1}, "without_it_on_the_same_k_points": {"sizes_of_spin_moments_μB": {"Mn": {"from": 4.0, "to": 4.15}, "Te": {"from": 0.02, "to": 0.2}}, "net_spin_moment_μB_per_formula_unit": 12.0}, "list_of_orders": [{"order": "parallel spins", "energy_meV_per_magnetic_atom": 0}, {"order": "spins opposed in none of the Mn1–Mn2 pairs at 3.36 Å, none of the Mn1–Mn3 pairs at 4.04 Å, none of the Mn2–Mn3 pairs at 5.18 Å, none at 5.21 Å, none of the Mn1–Mn2 pairs at 5.26 Å and all at 7.02 Å", "energy_meV_per_magnetic_atom": 11.4}, {"order": "spins opposed in all of the Mn1–Mn2 pairs at 3.36 Å, all of the Mn1–Mn3 pairs at 4.04 Å, none of the Mn2–Mn3 pairs at 5.18 Å, none at 5.21 Å, all of the Mn1–Mn2 pairs at 5.26 Å and all at 7.02 Å", "energy_meV_per_magnetic_atom": 48}]}, "structure": {"cell": {"a": 6.976, "b": 4.054, "c": 10.245, "beta": 102.99}, "sites": [["Mn", "1a", 0, 0, 0], ["Mn", "1a", 0.1139, 0, 0.3365], ["Mn", "1b", 0.5028, 0.5, 1.0087], ["Al", "1b", 0.036, 0.5, 0.5886], ["Te", "1a", 0.3818, 0, 0.1575], ["Te", "1a", 0.6173, 0, 0.8627], ["Te", "1a", 0.8152, 0, 0.4872], ["Te", "1b", 0.1207, 0.5, 0.8497], ["Te", "1b", 0.3375, 0.5, 0.4799], ["Te", "1b", 0.8895, 0.5, 0.1672]], "relaxed_in": "r²SCAN+rVV10", "starting_structure": "a calculated one from the Open Quantum Materials Database"}, "ground_state": {"method": "r²SCAN+rVV10", "program": "dft", "energy_above_hull_meV_per_atom": 34}, "notes_on_the_results": {"notes": ["By their coarse meshes of k-points, the list's energies can be several meV off.", "This is the lowest state found from 24 collinear starts. The list's distances and energies, per Mn, are from rougher runs with fewer k-points, on the structure relaxed from parallel spins. With the two compared states relaxed and with the full k-points, the best other state lies 10.3 meV per Mn higher. The list leaves out further states, from +48 up.", "It is a half-metal, with its gap in the minority spin."]}}